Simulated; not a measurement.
{"formula": "KAsO2", "space_group": "Pbcm", "property": "refractive index and optical absorption", "method": {"name": "r²SCAN by independent particles, moved to HSE06's gap, without excitons, local fields, phonons or spin–orbit coupling", "program": "dft", "known_error": "In our tests on 54 crystals with direct gaps over 1.2 eV, it missed the refractive index measured below the gap by 3% on average, while Abbe numbers were about a quarter too high, and absorption near the edge was often only half the measured."}, "notes": ["Coordinates of k are in the reciprocal axes of the conventional cell.", "The remaining notes are on the crystal's structure and ground state.", "The gap in r²SCAN is typically 20 to 30% too narrow, by our tests."], "values": {"refractive_index_at_long_wavelengths": 1.76, "electronic_permittivity": 3.09, "refractive_index_at_589_nm": 1.79, "refractive_index_at_589_nm_by_polarisation": {"along a": 1.71, "along b": 1.84, "along c": 1.82}, "birefringence_at_long_wavelengths": 0.119, "birefringence_at_589_nm": 0.134, "abbe_number": 31, "onset_of_direct_absorption_at_1_per_μm_eV": 5.21, "onset_above_band_gap_eV": 0.08, "onset_of_direct_absorption_at_10_per_μm_eV": 5.38, "direct_absorption_at_589_nm_per_μm": 0, "efficiency_of_an_ideal_solar_cell_0.5_μm_thick_by_direct_absorption_percent": 0.0}, "structure": {"cell": {"a": 7.189, "b": 7.434, "c": 5.393}, "sites": [["K", "4d", 0.1351, 0.0947, 0.25], ["As", "4d", 0.3535, 0.6245, 0.25], ["O", "4c", 0.765, 0.25, 0], ["O", "4d", 0.2133, 0.4423, 0.25]], "relaxed_in": "r²SCAN", "starting_structure": "a measured one from the Crystallography Open Database"}, "ground_state": {"method": "r²SCAN", "program": "dft", "energy_above_hull_meV_per_atom": 0, "magnetic_order": "none"}, "notes_on_the_results": {"notes": ["Every transition is moved up by 0.88 eV, which makes the least direct gap 5.21 eV, as in HSE06. The band gap in HSE06 is 5.13 eV, and without phonons nothing is absorbed between the two.", "The transition across r²SCAN's least direct gap, at a point near k = (0, 0, 0.4), is forbidden or nearly so: its Kane energy 2|p|²/m is under 0.01 eV. The first transition at that point whose mean Kane energy is 1 eV or more lies 0.34 eV higher.", "Some polarisation reaches 1 per μm at 5.21 eV, and at 5.32 eV all of them do, a spread of 0.11 eV. By axis, it is first reached at 5.32 eV along a, 5.32 eV along b and 5.21 eV along c.", "Up to 12 eV, the mean ε₂, smoothed, has peaks of 3.8 at 5.6 eV, 3.5 at 7.4 eV and 3.2 at 9.0 eV.", "The onsets share the error of HSE06's gap. In our tests on crystals other than halides to which it gave 4 to 6 eV, HSE06 missed 14 measured band gaps by 0.4 eV on average, nearly always too narrow, and 28 edges of absorption by as much, either way."]}, "run_times": {"this_property": ["HSE06 single point with band energies (16 atoms, 24 k-points, bands at 7 k-points): 26 s on 16 vCPUs (AMD EPYC).", "r²SCAN single point with independent-particle optics, 2 runs (16 atoms, 72 k-points): 16 s (1 k-point for the optics, 32 empty bands) and 4.8 min (58 empty bands) on 4 vCPUs (AMD EPYC).", "Together these used 27 vCPU-minutes."]}}